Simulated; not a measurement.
{"material": "amorphous SiO₂/largely crystalline HfO₂ with an oxide layer of 50% Na and 50% Tc, at 10.9×10¹⁴ cations/cm²", "family": "thinner and thicker dipole layers between amorphous silica and largely crystalline hafnia", "design": {"dopant": "Na", "codopant": "Tc", "share": 50, "cations": 12}, "added_cations_1e14_per_cm2": {"Na": 5.44, "Tc": 5.44}, "method": "Learned potentials made this structure. NEP89 quenched the two films, and PET-MAD relaxed them, and then, with every mass set to 25 u, melted the middle of the stack at 5000 K, held it at 3200 K for 4.5 ps, cooled it to 1400 K in 9 ps and then to 100 K, and relaxed it. r²SCAN at 500 eV (PAW, Γ point, dipole correction) then relaxed it for up to 12 steps, towards 0.12 eV/Å. Atoms tagged 0 stayed where the potentials put them, and those tagged 2 moved as one body. The undoped stacks' and crystalline oxides' values were calculated beforehand in the DFT code, with the same PAW files. A threshold shift is the vacuum step of a blank, which is the same stack with a layer of HfO₂, less this stack's. In trials with Tc alone, at eight cations a cell, no chain of bonds joined the silica to the hafnia in 8 of 11 cells. The shift of such a cell is that of two separate faces with the oxide between them, and not of a bonded gate stack. The blank's layer has as many cations as this one. What HSE06 adds to the blank is taken from a blank with eight. No cell was tested for whether bonds still join the silica to the hafnia.", "check_against_measurements": "At this dose the method failed its check. With La, Al and Y, mean shifts from the blank were 0.37 V off, where predicting no shift gives 0.29, though the three came out in the measured order. From the stack with no layer, which wasn't the check's zero, they were 0.20 V off. The measured values were interpolated or scaled from other doses, and the other elements and quantities are unchecked at this one. No measured shift was compared for Na. No measured shift was compared for Tc.", "limits": "There is no silicon channel, gate metal or fixed charge, and the layer was put at the interface by hand. The potentials have no explicit long-range electrostatics. PET-MAD's energies favour large dipoles more than r²SCAN's do, so it probably exaggerates differences between layers. The slab's free faces can set its gap. The melt's height is fixed by an assumed volume for each oxide, which the added thickness mostly repeats.", "note": "This is one small glass. Its step scatters from glass to glass by 0.6 to 1.2 V, depending on the layer, so only the mean of many is a prediction. A state's shares are as the DFT code divides it among the atoms, and another division would give other shares.", "zero_of_the_shifts": "The blank only adds HfO₂ to HfO₂, which should shift nothing, yet its vacuum step lies 0.41 ± 0.05 V from that of the stack with no layer, for an unknown cause. So the zero of these shifts is unsure by about that much, and those from the blank were mostly more negative than the measured ones.", "r2SCAN": {"vacuum_step_hafnia_less_silica_eV": 1.615, "slab_gap_eV": 0.434, "highest_filled_state_shares": {"O": 0.96, "Si": 0.0, "Hf": 0.04, "Na": 0.0, "Tc": 0.0}, "lowest_empty_state_shares": {"O": 0.5, "Si": 0.01, "Hf": 0.0, "Na": 0.0, "Tc": 0.49}, "threshold_shift_V": -2.954, "largest_force_left_eV_per_angstrom": 0.089, "dopants": {"Na": {"effective_coordination_number": 4.3, "oxygen_bond_angstrom": 2.414, "share_of_its_oxygens_on_Si": 0.14, "share_of_its_oxygens_on_Hf": 0.5}, "Tc": {"effective_coordination_number": 3.97, "oxygen_bond_angstrom": 1.72, "share_of_its_oxygens_on_Si": 0.04, "share_of_its_oxygens_on_Hf": 0.32}}, "Si_O_Si_bridges": 47, "oxygens_on_one_Si": 2, "O_O_bonds": 0}, "structure_from_the_learned_potentials": {"cell_angstrom": [10.5, 10.5, 32.0], "elements": "O O O O O O O O O O Si O O Si O Si O Si Si Si O O Si O Si Si O O O O O O O O O Si Si Si Si O O O O Si Si Si Si O O O O O O Si O Si Si Si O Si Si O O O Si O O O O O O O Hf O O Hf O O O Hf Hf O Hf O Hf Hf Hf Hf O Hf O O Hf O O O Hf Hf Hf O O O O O O O O O O O O Hf Hf O Hf Hf O O O Hf O O Hf O O O O O Hf O O O O O O Hf O O Hf O O O O Hf O Na O O O Tc Tc Na O O O O O Tc O O Na Na O O O O Tc O Na Tc O O O O O Tc O Na O O", "tags": "000000101001100110010111001110000001011111110011010100101011101010111111111211222211112211212122112222211112221211221211111121212122122122112222111111111111111111111111111111111111", "positions_angstrom": [[5.554, 1.892, 6.152], [6.562, 4.452, 5.644], [10.26, 9.547, 7.59], [0.335, 1.472, 8.708], [4.855, 10.169, 7.517], [3.696, 0.195, 5.176], [9.823, 4.001, 11.707], [0.95, 10.071, 5.263], [1.809, 9.166, 12.446], [6.982, 8.707, 7.618], [5.445, 3.518, 6.446], [3.415, 7.279, 13.117], [4.885, 1.08, 11.231], [2.313, 3.588, 6.08], [0.058, 5.784, 7.855], [3.624, 6.985, 9.538], [4.256, 4.898, 13.148], [0.138, 5.9, 6.241], [1.889, 1.726, 8.312], [3.277, 8.534, 12.122], [4.656, 7.613, 8.422], [2.394, 6.497, 8.608], [4.74, 6.416, 13.48], [8.023, 3.745, 9.591], [2.177, 0.62, 5.636], [10.296, 10.442, 8.918], [3.787, 5.717, 10.6], [2.073, 1.076, 11.73], [8.31, 1.981, 11.569], [8.821, 9.131, 5.559], [3.919, 3.954, 5.988], [5.776, 3.847, 8.036], [0.394, 7.495, 5.891], [2.238, 0.575, 7.244], [6.264, 9.827, 5.376], [5.656, 10.148, 11.341], [7.304, 8.705, 6.004], [3.395, 1.695, 10.972], [1.05, 5.753, 9.08], [1.764, 4.864, 12.279], [8.87, 0.057, 9.731], [6.445, 5.73, 10.043], [3.248, 8.196, 10.543], [3.327, 4.721, 11.806], [7.601, 5.665, 6.086], [6.919, 4.729, 8.84], [8.592, 0.41, 11.3], [4.654, 9.373, 12.363], [7.612, 5.646, 7.709], [8.476, 6.67, 11.699], [9.173, 5.46, 5.64], [10.01, 0.087, 12.114], [2.057, 3.175, 7.628], [10.387, 9.056, 6.047], [0.853, 9.83, 10.024], [5.102, 0.3, 6.032], [7.102, 5.969, 11.567], [5.566, 8.991, 8.382], [1.194, 4.247, 9.777], [1.047, 10.302, 11.567], [8.329, 3.535, 11.171], [7.103, 7.134, 5.549], [9.963, 0.181, 17.077], [1.957, 2.213, 5.214], [0.576, 4.858, 11.177], [1.336, 4.87, 5.73], [5.777, 9.453, 9.903], [7.21, 4.326, 12.05], [3.618, 3.204, 11.426], [0.43, 6.352, 10.5], [3.029, 1.577, 9.428], [7.208, 10.241, 11.86], [3.078, 6.338, 22.577], [0.714, 6.199, 15.634], [2.566, 3.217, 20.181], [1.325, 7.236, 25.292], [5.19, 9.78, 22.492], [0.878, 4.482, 22.193], [8.325, 5.87, 26.767], [10.075, 4.571, 26.396], [4.828, 1.987, 25.295], [4.828, 5.867, 26.764], [8.078, 6.073, 19.536], [1.212, 6.99, 23.172], [7.111, 2.432, 19.388], [4.172, 9.648, 20.806], [6.573, 9.82, 26.394], [6.578, 4.574, 26.394], [7.708, 9.721, 22.14], [6.791, 9.455, 18.755], [6.574, 8.347, 25.002], [7.864, 0.573, 19.132], [1.324, 1.985, 25.296], [2.056, 6.161, 20.475], [1.324, 8.676, 26.817], [8.323, 0.618, 26.771], [6.597, 8.03, 22.248], [6.593, 0.799, 22.685], [10.073, 9.821, 26.395], [3.076, 3.096, 25.01], [10.076, 3.097, 25.008], [8.322, 8.676, 26.814], [4.829, 3.427, 26.821], [8.815, 4.418, 22.784], [4.034, 1.688, 14.52], [8.428, 7.334, 23.152], [4.936, 0.189, 19.06], [4.822, 0.618, 26.766], [10.075, 8.347, 25.004], [3.075, 8.348, 25.004], [4.879, 7.113, 23.126], [8.325, 7.235, 25.289], [0.862, 4.286, 20.181], [0.843, 7.342, 18.483], [4.824, 7.235, 25.29], [3.076, 4.571, 26.397], [2.349, 3.727, 15.319], [1.326, 5.866, 26.765], [2.892, 1.699, 17.254], [9.907, 6.03, 22.614], [5.286, 3.016, 18.788], [7.009, 6.379, 21.113], [3.791, 1.881, 19.104], [2.65, 9.078, 19.191], [8.326, 3.428, 26.821], [8.401, 1.745, 23.194], [10.072, 5.818, 24.809], [10.271, 2.625, 20.622], [8.325, 1.984, 25.296], [4.812, 1.992, 23.206], [1.325, 3.425, 26.824], [3.068, 0.569, 24.81], [10.046, 3.728, 15.73], [3.075, 5.82, 24.81], [10.071, 0.569, 24.811], [3.133, 2.64, 22.33], [4.825, 8.675, 26.818], [6.572, 0.569, 24.81], [9.987, 2.842, 22.587], [1.347, 2.07, 23.14], [1.322, 0.616, 26.769], [6.577, 5.819, 24.807], [6.578, 3.098, 25.007], [3.074, 9.822, 26.395], [8.628, 1.053, 14.767], [9.782, 9.532, 23.024], [6.521, 2.087, 21.192], [3.037, 8.111, 21.41], [7.27, 9.946, 16.653], [8.807, 10.278, 15.896], [0.029, 5.058, 16.679], [6.422, 4.518, 22.746], [9.13, 5.735, 17.392], [8.06, 7.982, 18.825], [9.872, 5.937, 20.508], [0.38, 8.731, 20.777], [1.352, 1.262, 14.885], [1.584, 7.872, 19.909], [5.046, 3.803, 16.008], [3.225, 6.577, 17.252], [9.703, 7.427, 13.342], [10.126, 2.45, 13.813], [7.389, 4.778, 15.168], [5.978, 6.705, 12.519], [5.07, 6.684, 15.048], [6.507, 5.524, 17.761], [2.701, 2.089, 15.512], [3.339, 8.893, 15.799], [5.723, 3.138, 13.578], [4.234, 7.62, 16.424], [7.445, 2.844, 17.128], [5.845, 8.597, 20.34], [3.766, 4.518, 22.286], [3.404, 1.041, 20.987], [1.014, 4.495, 18.042], [6.589, 4.253, 16.578], [5.408, 8.252, 17.5], [10.067, 0.448, 19.495], [8.121, 4.066, 19.504], [9.324, 8.889, 15.048]]}, "structure_after_r2SCAN": {"cell_angstrom": [10.5, 10.5, 32.0], "elements": "O O O O O O O O O O Si O O Si O Si O Si Si Si O O Si O Si Si O O O O O O O O O Si Si Si Si O O O O Si Si Si Si O O O O O O Si O Si Si Si O Si Si O O O Si O O O O O O O Hf O O Hf O O O Hf Hf O Hf O Hf Hf Hf Hf O Hf O O Hf O O O Hf Hf Hf O O O O O O O O O O O O Hf Hf O Hf Hf O O O Hf O O Hf O O O O O Hf O O O O O O Hf O O Hf O O O O Hf O Na O O O Tc Tc Na O O O O O Tc O O Na Na O O O O Tc O Na Tc O O O O O Tc O Na O O", "tags": "000000101001100110010111001110000001011111110011010100101011101010111111111211222211112211212122112222211112221211221211111121212122122122112222111111111111111111111111111111111111", "positions_angstrom": [[5.554, 1.892, 6.152], [6.562, 4.452, 5.644], [10.26, 9.547, 7.59], [0.335, 1.472, 8.708], [4.855, 10.169, 7.517], [3.696, 0.195, 5.176], [9.82, 4.002, 11.678], [0.95, 10.071, 5.263], [1.825, 9.18, 12.429], [6.982, 8.707, 7.618], [5.445, 3.518, 6.446], [3.416, 7.256, 13.078], [4.875, 1.072, 11.212], [2.313, 3.588, 6.08], [0.058, 5.784, 7.855], [3.617, 6.987, 9.531], [4.267, 4.873, 13.101], [0.138, 5.9, 6.241], [1.889, 1.726, 8.312], [3.279, 8.527, 12.114], [4.656, 7.613, 8.422], [2.385, 6.515, 8.592], [4.735, 6.388, 13.453], [8.044, 3.756, 9.547], [2.177, 0.62, 5.636], [10.296, 10.442, 8.918], [3.781, 5.707, 10.566], [2.052, 1.091, 11.697], [8.316, 1.979, 11.487], [8.821, 9.131, 5.559], [3.919, 3.954, 5.988], [5.776, 3.847, 8.036], [0.394, 7.495, 5.891], [2.238, 0.575, 7.244], [6.264, 9.827, 5.376], [5.657, 10.146, 11.336], [7.304, 8.705, 6.004], [3.387, 1.69, 10.959], [1.049, 5.768, 9.081], [1.765, 4.867, 12.255], [8.866, 0.037, 9.713], [6.443, 5.738, 10.024], [3.248, 8.2, 10.53], [3.324, 4.716, 11.779], [7.601, 5.665, 6.086], [6.919, 4.729, 8.84], [8.592, 0.404, 11.283], [4.662, 9.358, 12.348], [7.612, 5.646, 7.709], [8.481, 6.613, 11.715], [9.173, 5.46, 5.64], [10.014, 0.108, 12.086], [2.057, 3.175, 7.628], [10.387, 9.056, 6.047], [0.86, 9.828, 10.009], [5.102, 0.3, 6.032], [7.094, 5.945, 11.561], [5.566, 8.991, 8.382], [1.184, 4.261, 9.765], [1.046, 10.301, 11.557], [8.335, 3.536, 11.131], [7.103, 7.134, 5.549], [9.742, 0.361, 16.68], [1.957, 2.213, 5.214], [0.57, 4.875, 11.17], [1.336, 4.87, 5.73], [5.785, 9.463, 9.891], [7.185, 4.296, 11.981], [3.603, 3.207, 11.366], [0.427, 6.37, 10.49], [3.037, 1.558, 9.408], [7.207, 10.246, 11.842], [3.181, 6.448, 22.369], [0.689, 6.273, 15.34], [2.584, 3.321, 19.854], [1.44, 7.335, 25.068], [5.294, 9.917, 22.289], [0.956, 4.589, 21.954], [8.44, 5.969, 26.544], [10.19, 4.67, 26.173], [4.942, 2.086, 25.071], [4.942, 5.966, 26.54], [8.207, 6.266, 19.356], [1.319, 7.087, 22.945], [7.218, 2.614, 19.201], [4.234, 9.766, 20.647], [6.688, 9.918, 26.17], [6.693, 4.673, 26.171], [7.792, 9.856, 21.826], [6.794, 9.61, 18.594], [6.688, 8.446, 24.778], [7.89, 0.726, 18.895], [1.439, 2.084, 25.072], [2.148, 6.268, 20.242], [1.439, 8.775, 26.593], [8.438, 0.717, 26.547], [6.697, 8.15, 22.055], [6.715, 0.937, 22.469], [10.188, 9.92, 26.171], [3.191, 3.196, 24.786], [10.19, 3.196, 24.785], [8.437, 8.776, 26.59], [4.943, 3.526, 26.597], [8.909, 4.531, 22.565], [3.964, 1.622, 14.282], [8.537, 7.471, 22.917], [4.974, 0.292, 18.866], [4.936, 0.717, 26.543], [10.19, 8.446, 24.781], [3.19, 8.447, 24.781], [4.982, 7.221, 22.884], [8.439, 7.334, 25.066], [0.917, 4.399, 19.979], [0.941, 7.435, 18.245], [4.939, 7.334, 25.066], [3.191, 4.67, 26.173], [2.244, 3.684, 15.039], [1.441, 5.965, 26.541], [2.915, 1.738, 17.025], [10.008, 6.148, 22.433], [5.365, 3.119, 18.619], [7.093, 6.514, 20.887], [3.848, 2.005, 18.903], [2.758, 9.171, 18.968], [8.441, 3.527, 26.597], [8.528, 1.822, 22.973], [10.187, 5.917, 24.585], [10.283, 2.761, 20.397], [8.44, 2.083, 25.073], [4.942, 2.114, 22.974], [1.439, 3.524, 26.6], [3.182, 0.668, 24.586], [9.893, 3.872, 15.517], [3.19, 5.919, 24.586], [10.186, 0.668, 24.588], [3.245, 2.746, 22.171], [4.94, 8.774, 26.594], [6.687, 0.668, 24.586], [10.077, 2.954, 22.388], [1.444, 2.186, 22.914], [1.437, 0.716, 26.545], [6.692, 5.918, 24.583], [6.693, 3.197, 24.784], [3.188, 9.921, 26.171], [8.293, 1.217, 14.441], [9.863, 9.655, 22.811], [6.719, 2.311, 21.02], [3.081, 8.237, 21.212], [7.041, 10.14, 16.433], [8.526, 10.45, 15.584], [-0.074, 5.209, 16.43], [6.528, 4.603, 22.539], [9.047, 5.994, 17.047], [8.071, 8.136, 18.546], [9.963, 6.106, 20.302], [0.473, 8.867, 20.528], [1.317, 1.179, 14.768], [1.675, 7.976, 19.677], [4.86, 3.636, 15.866], [3.473, 6.276, 17.476], [9.537, 7.225, 13.567], [10.096, 2.456, 13.774], [7.112, 4.682, 14.825], [5.965, 6.698, 12.482], [5.046, 6.623, 15.02], [6.324, 5.579, 17.361], [2.665, 2.074, 15.3], [3.087, 8.442, 15.907], [5.752, 3.022, 13.49], [4.24, 7.396, 16.512], [7.392, 2.913, 16.886], [5.878, 8.698, 20.142], [3.833, 4.618, 22.023], [3.512, 1.197, 20.786], [0.882, 4.631, 17.781], [6.408, 4.216, 16.317], [5.373, 8.302, 17.392], [10.023, 0.462, 19.478], [8.184, 4.295, 19.109], [8.988, 9.045, 14.731]]}, "run_times": ["melt and quench of 2 cells with the learned potential PET-MAD, 64 runs (180 atoms): 3,535 to 6,091 s each on 4 vCPUs (AMD EPYC).", "r²SCAN relaxation, 128 runs (180 atoms): 208 to 1,401 s each on 16 vCPUs (AMD EPYC, Intel Xeon).", "HSE06 single point (180 atoms): 2,008 s on 16 vCPUs (AMD EPYC)."]}